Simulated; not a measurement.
{"formula": "Y2Se3", "space_group": "Fddd", "property": "orbital make-up of the electronic states", "method": {"name": "r²SCAN+rVV10, with Löwdin's projections of the states", "program": "our DFT code", "known_error": "In our tests on 61 crystals, our DFT code and VASP agreed within 0.05 eV on a centre and 1 point on a share nine times in ten, but another choice of orbitals often changes a share by 10 to 60% of itself, and typically moves a centre by 0.1 eV, or by 0.3 for an early metal's d and 0.7 for a metal's p."}, "notes": ["Our DFT code projects the states on free atoms' orbitals, made orthogonal by Löwdin's method, and our own script averages over energy, so counts and shares are approximate.", "A shell's centre is the mean energy of the middle 80% of its filled states, over all its element's atoms, and its marks are the means around their 10% and 90% points. Its count includes its share of the bonds, so a formally empty shell has one too.", "Energies are from the valence-band top, and states are counted down to −17 eV. A shell may have gaps between its marks, so its centre is a mean and needn't be a level. Weight in a distant band can pull a mark far out, and the centre too.", "The shares of the highest filled and the lowest empty state are means over any states that are degenerate with them. Those within 0.3 eV can differ, since a flatter band nearby can outweigh that state.", "The rest of the states lies in shells that aren't named, such as most elements' outer s, or in no orbital, as between the atoms. Most metals' empty p shells aren't projected on, so their neighbours' counts and shares take in part of that weight.", "The d shell of Y is wide enough to take in part of the neighbours' states, so its weight in the filled states can be too high.", "These states are calculated without spin–orbit coupling, which would split Se 4p.", "The remaining notes are on the crystal's structure and ground state.", "The gap in r²SCAN+rVV10 is typically 20 to 30% too narrow, by our tests."], "structure": {"origin_choice": 2, "cell": {"a": 8.176, "b": 11.46, "c": 24.404}, "sites": [["Y", "16g", 0.125, 0.125, 0.0409], ["Y", "16g", 0.125, 0.125, 0.3779], ["Se", "16e", 0.368, 0.125, 0.125], ["Se", "32h", 0.1178, 0.3729, 0.2063]], "relaxed_in": "r²SCAN+rVV10", "starting_structure": "a calculated one from the Materials Project"}, "values": {"filled_shells": {"Y 4d": {"electrons_per_atom": 1.8, "centre_eV": null, "lower_mark_eV": null, "upper_mark_eV": -1.1}, "Se 4p": {"electrons_per_atom": 4.7, "centre_eV": -1.8, "lower_mark_eV": -3.1, "upper_mark_eV": -0.7}}, "shares_within_0.3_eV_of_the_valence_band_top_percent": {"Se 4p": 94, "Y 4d": 5, "the rest": 2}, "shares_within_0.3_eV_of_the_conduction_band_bottom_percent": {"Y 4d": 89, "Se 4p": 7, "the rest": 4}, "shares_of_the_highest_filled_state_percent": {"Se 4p": 98, "Y 4d": 1, "the rest": 2}, "shares_of_the_lowest_empty_state_percent": {"Y 4d": 92, "Se 4p": 5, "the rest": 4}}, "ground_state": {"method": "r²SCAN+rVV10", "program": "our DFT code", "energy_above_hull_meV_per_atom": 0, "magnetic_order": "none"}, "notes_on_the_results": {"notes": ["Part of Y 4d lies far down, among the s bands, which pull its lower mark down to −10.6 eV, and can pull its centre too, which comes out at −2.80 eV, so neither is given as a value."]}, "run_times": {"this_property": ["Our DFT code, r²SCAN+rVV10 single point with density of states (20 atoms, 4×4×4 k-mesh, 9×9×9 k-mesh for the density of states): 84 s on 16 vCPUs (AMD EPYC)."]}}